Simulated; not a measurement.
{"step": "CH3C(N)NC(CH2)CH2O* → CH3C(N)NC(CH2)CHO* + H*", "face": "Cu(111)", "about": "Part of a network of reactions for the thermal atomic layer deposition of Cu on itself. The slab was cut from the crystal at rev-vdW-DF2's lattice (a = 3.608 Å), and is 6.2 Å thick, with its lowest 50% of atoms held. In rev-vdW-DF2's tests of this slab with Cl, CO and an adatom, a finer k-mesh than the energies' moved an energy of adsorption by up to 0.02 eV (1.4%), a wider cell (where the site was the same) by 0.03 eV (2.2%), and more held layers by 0.04 eV (3.0%), where the percentages are of those energies' mean size.", "method": "Plane-wave PAW DFT in our DFT code. rev-vdW-DF2 made the structures and vibrations, from starts that learned potentials proposed, and r²SCAN+rVV10, optB88-vdW and RPBE are single points on those structures. optB88-vdW is close kin to rev-vdW-DF2, so their agreement shows little, and RPBE has no dispersion, so it binds large fragments too weakly. A star marks what is adsorbed. Each fragment is alone in its cell on a clean face, where a film that grows is crowded and rough. Energies are electronic, with no zero-point energy unless they say so. The slab is Cu64, with its lowest 32 atoms held, in a cell of 0.90 nm² by 25 Å, with a dipole correction. Its k-mesh is 2×2 shifted for structures and 4×4 shifted for energies, which are extrapolated from a Gaussian smearing of 0.2 eV. Each energy had a search for lower electronic states. rev-vdW-DF2's also tested for a magnet, and the other methods have spin only where it found one. Wavenumbers are with the slab held still, so by the reduced mass the stretch of a bond to one of its atoms is too low, by up to about half where that atom is much the lighter. Reactants and products are each at their lowest found, and apart, from runs that aren't among those timed here. Atoms count as bonded within 1.22 times the sum of their covalent radii plus 0.1 Å, and hollows of different stacking aren't told apart.", "search": "The learned potential PET-MAD began 18 scans and 40 guesses with the bonds half made, and refined the lowest, which it also tried at 24 other places. Another learned potential climbed from 32 copies of the lowest tops. DFT tried 4 of the lowest paths, and a lower one may exist. Moves between sites and conformers are taken to be faster than the step. One calculator jumped between all these structures, which is the likely cause of any warning on its trajectory's energy.", "known_errors": ["Against 15 barriers of small molecules on Ru, Rh, Ir and NiAl, derived from measurements (three are those of functionals that match molecular beams, one of them RPBE), the mean absolute error was 0.41 eV (46% of the mean size) in rev-vdW-DF2, 0.50 (55%) in r²SCAN+rVV10, 0.35 (39%) in optB88-vdW and 0.16 (18%) in RPBE. On average rev-vdW-DF2 put the 7 from the gas 0.56 eV (77%) too low, the 5 splittings on the surface 0.29 eV (31%) too low and the 3 recombinations 0.28 eV (22%) too high. In rev-vdW-DF2, 29 differences between them of over 0.2 eV (0.87 on average) were 58% off, and 86% had the right sign. So rev-vdW-DF2 missed our pass mark (0.2 eV and 25%, with differences under 50% off and 85% right in sign). RPBE met it. Trends between faces are barely tested. No measured case had a halogen, a precursor or a large ligand, or was on Mo or a silicide.", "A random 162 steps were searched again on PET-MAD alone, about three times as hard and from another seed. In rev-vdW-DF2 its top was over 0.1 eV lower (about 14% of a typical barrier) in 24, and that much higher in 11. Only 10 of the lower ones were converged saddles that lead to the products, and those were at most 0.5 eV lower.", "As a test of the program alone, VASP made r²SCAN+rVV10 single points on the same structures for 1099 steps of smaller fragments without spin. Its barriers differed from our DFT code's by a mean 0.004 eV (0.6% of their mean size), and by at most 0.03."], "outcome": "The top is a saddle that was converged on DFT's forces, with a negative curvature along its mode. DFT relaxations from its two sides gave the structures before and after it. Those could stop at 0.05 eV/Å, so either may be a shelf and no true minimum.", "top_above_the_reactants_eV": {"rev-vdW-DF2": 0.89, "r²SCAN+rVV10": 0.93, "optB88-vdW": 0.97, "RPBE": 0.95, "range": "0.08 eV, 9% of their mean size (0.08 eV without RPBE)"}, "reaction_energy_eV": {"rev-vdW-DF2": 0.39, "r²SCAN+rVV10": 0.31, "optB88-vdW": 0.48, "RPBE": 0.5, "range": "0.19 eV, 45% of their mean size (0.17 eV without RPBE)", "signs": "agree"}, "rates": {"about": "By transition-state theory, at kT/h over the highest in free energy of the top and the two sides, with no tunnelling, diffusion or count of equivalent paths. Where two fragments meet, a constant is per site, and is to be multiplied by both coverages. The adsorbate's atoms vibrate harmonically on a rigid slab, with imaginary modes and those under 50 cm⁻¹ raised to that, which understates the entropy of what is loosely bound.", "°C": [200, 300, 400], "forward": {"rev-vdW-DF2_zero_point_change_to_the_top_eV": -0.21, "rev-vdW-DF2_prefactor_over_the_top_at_300_°C_per_s": "1.0e+13", "log10_rate_constant_per_s": {"rev-vdW-DF2": [5.7, 7.1, 8.0], "r²SCAN+rVV10": [5.3, 6.7, 7.7], "optB88-vdW": [4.9, 6.4, 7.5], "RPBE": [5.1, 6.6, 7.6], "range": [0.8, 0.7, 0.5], "range_without_RPBE": [0.8, 0.7, 0.5]}}, "backward": {"rev-vdW-DF2_zero_point_change_to_the_top_eV": -0.04, "rev-vdW-DF2_prefactor_over_the_top_at_300_°C_per_s": "2.1e+13", "log10_rate_constant_per_s": {"rev-vdW-DF2": [8.3, 9.2, 9.9], "r²SCAN+rVV10": [7.1, 8.2, 9.0], "optB88-vdW": [8.5, 9.4, 10.0], "RPBE": [8.9, 9.7, 10.3], "range": [1.8, 1.5, 1.3], "range_without_RPBE": [1.4, 1.2, 1.0]}}}, "in_rev-vdW-DF2": {"apart": {"CH3C(N)NC(CH2)CH2O*": "O to 3 Cu; N to 1 Cu; N to 3 Cu", "CH3C(N)NC(CH2)CHO*": "C to 1 Cu (×2); O to 2 Cu; N to 3 Cu", "H*": "H to 3 Cu"}, "along_the_path": {"before": {"eV_against_the_top_on_the_structures_mesh": -0.38, "parting_C5–H6_Å": 1.12, "bonded": "C to 1 Cu; O to 1 Cu; N to 3 Cu"}, "top": {"eV_against_the_top_on_the_structures_mesh": 0.0, "parting_C5–H6_Å": 1.56, "bonded": "C to 1 Cu; H to 1 Cu; O to 1 Cu; N to 3 Cu"}, "after": {"eV_against_the_top_on_the_structures_mesh": -0.4, "parting_C5–H6_Å": 2.64, "bonded": "C to 1 Cu; H to 3 Cu; O to 1 Cu; N to 3 Cu"}}, "at_the_top": {"bonds_to_the_slab_Å": {"C1–Cu(s)": [2.13], "H6–Cu(s)": [1.7], "O8–Cu(s)": [2.0], "N15–Cu(s)": [1.92, 1.93, 1.98]}, "own_bonds_Å": {"C1–C4": 1.42, "C4–C5": 1.5, "C5–O8": 1.3, "C4–N9": 1.34, "N9–C10": 1.31, "C10–C11": 1.5, "C10–N15": 1.35}, "bader_charge_e": -1.3, "bader_charges_e": {"C1": -0.17, "C4": 0.49, "C5": 0.7, "O8": -1.12, "N9": -1.22, "C10": 1.06, "C11": 0.03, "N15": -1.17}, "work_function_eV": {"clean": 5.02, "with_it": 4.58}, "d_band_centre_of_the_bonded_atoms_when_clean_eV": -2.44, "largest_move_of_a_slab_atom_Å": 0.15, "wavenumbers_cm-1": "893i 53 70 86 93 139 205 215 271 274 299 315 398 413 458 553 562 588 609 692 745 833 855 891 937 981 1010 1029 1227 1236 1270 1281 1309 1345 1348 1407 1420 1431 1504 2910 2940 2978 2995 3052 3081", "structure_Å": "C1 0.00 0.00 2.18; H2 0.51 0.96 2.35; H3 0.56 -0.88 2.52; C4 -1.39 0.01 2.48; C5 -2.15 1.29 2.36; H6 -3.22 0.87 1.30; H7 -2.97 1.36 3.10; O8 -1.58 2.39 1.99; N9 -2.06 -1.02 3.01; C10 -2.30 -2.22 2.54; C11 -2.86 -3.26 3.48; H12 -2.14 -4.09 3.57; H13 -3.05 -2.83 4.47; H14 -3.79 -3.68 3.07; N15 -2.14 -2.55 1.24; Cu(s) 0.36 0.36 0.11; Cu(s) -2.27 0.38 -0.03; Cu(s) -0.93 2.63 0.11; Cu(s) -0.87 -1.80 0.01; Cu(s) -2.24 -4.12 0.13; Cu(s) -3.54 -1.84 0.04"}}, "run_times": ["a search for a fragment's poses with the learned potential PET-MAD (79 atoms): 1,016 s on 16 vCPUs (AMD EPYC).", "a search for a step's saddles with the learned potential PET-MAD (79 atoms): 1,476 s on 16 vCPUs (AMD EPYC).", "rev-vdW-DF2 search for a saddle and its ends in our DFT code, with the learned potential PET-MAD choosing the steps, 2 runs (79 atoms): 625 to 1,034 s each on 16 vCPUs (AMD EPYC).", "rev-vdW-DF2 relaxation of a slab in our DFT code (64 atoms): 33 s on 16 vCPUs (AMD EPYC).", "rev-vdW-DF2 single point on a slab in our DFT code, with a search for lower electronic states, 3 runs (64 to 79 atoms): 22 to 364 s each on 16 vCPUs (AMD EPYC).", "r²SCAN+rVV10 single point on a slab in our DFT code, with a search for lower electronic states, 2 runs (64 to 79 atoms): 202 to 210 s each on 16 vCPUs (AMD EPYC).", "optB88-vdW single point on a slab in our DFT code, with a search for lower electronic states, 2 runs (64 to 79 atoms): 73 to 80 s each on 16 vCPUs (AMD EPYC, Intel Xeon).", "RPBE single point on a slab in our DFT code, with a search for lower electronic states, 2 runs (64 to 79 atoms): 50 to 117 s each on 16 vCPUs (AMD EPYC, Intel Xeon).", "searches for saddles and their ends with a learned potential, and not DFT (79 atoms): 25 s on one shared H100.", "rev-vdW-DF2 force constants of an adsorbate by finite differences in our DFT code, 3 runs (79 atoms): 674 to 739 s each on 16 vCPUs (AMD EPYC)."]}